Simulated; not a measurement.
{"formula": "KHgI3·H2O", "space_group": "Pna2_1", "property": "band gap", "method": {"name": "HSE06, without phonons or spin–orbit coupling, but for the values that name the coupling", "program": "dft", "known_error": "In our tests on 150 semiconductors to which it gave 1 to 4 eV, HSE06 missed the measured gap by 0.3 eV on average, and was up to about 1 eV too narrow in ionic ones."}, "notes": ["The change that spin–orbit coupling makes to the gap is from HSE06 made self-consistent with it.", "HSE06's band edges weren't searched for again with the coupling, so its gap with that may really be narrower.", "In our tests on 16 gaps under 4 eV, HSE06 with the coupling was 0.2 eV narrower than measured on average, and it can be 1 eV narrower in an ionic crystal."], "caution": "The crystal's structure or ground state is in some doubt; see the notes after the results.", "structure": {"cell": {"a": 8.589, "b": 9.114, "c": 11.512}, "sites": [["K", "4a", 0.0432, 0.1683, 0], ["Hg", "4a", 0.2409, 0.693, 0.1508], ["O", "4a", 0.1488, 0.5906, 0.5142], ["H", "4a", 0.1334, 0.5498, 0.5913], ["H", "4a", 0.1179, 0.5118, 0.4625], ["I", "4a", 0.0044, 0.7763, 0.9886], ["I", "4a", 0.2284, 0.4256, 0.8044], ["I", "4a", 0.2389, 0.4031, 0.2121]], "relaxed_in": "r²SCAN+rVV10", "starting_structure": "a calculated one from the Materials Project"}, "values": {"band_gap_eV": 2.63, "gap_type": "direct", "valence_top_at": "Γ", "conduction_bottom_at": "Γ", "least_direct_gap_eV": 2.63, "band_gap_with_spin_orbit_eV": 2.34, "least_direct_gap_with_spin_orbit_eV": 2.34}, "ground_state": {"method": "r²SCAN+rVV10", "program": "dft", "energy_above_hull_meV_per_atom": 0, "band_gap_eV": 2.05, "band_gap_with_spin_orbit_eV": 1.8, "magnetic_order": "none"}, "notes_on_the_results": {"notes": ["The remaining notes are on the crystal's structure and ground state.", "The ground state's band edges weren't searched for again with spin–orbit coupling, so its gap with that may be too wide."]}, "run_times": {"this_property": ["HSE06 single point with band energies (32 atoms, 12 k-points, bands at 6 k-points): 42 s on 32 vCPUs (AMD EPYC).", "HSE06 single point (32 atoms, 4 k-points): 19 s on 32 vCPUs (AMD EPYC).", "HSE06+SOC single point (32 atoms, 4 k-points): 87 s on 32 vCPUs (AMD EPYC).", "Together these used 79 vCPU-minutes."]}}